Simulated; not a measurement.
{"formula": "MnPd2Sn4", "space_group": "R-3m", "property": "magnetocrystalline anisotropy and orbital moments", "method": {"name": "r²SCAN with spin–orbit coupling, in the projected form, by second variation, summed by tetrahedra", "program": "dft", "known_error": "On 20 ferromagnetic metals in our tests, given their measured structures and orders, it had the measured easy direction for 16 and the anisotropy constant within a factor of two for 10, but another order can reverse its sign. r²SCAN has no unique form for spins that can tilt. On 60 random magnets with small cells, in the DFT code but with smearing, older PAW data and coarser k-meshes, the spin–orbit part in its multicollinear form, which we trust less, differed from the projected form's by a median of 21%, and had the other sign for 6. In the projected form, second variation came within 10% of self-consistent runs for 56 of the 58 of those that had both."}, "notes": ["The anisotropy is for 0 K, and includes the dipolar energy. We haven't tested the orbital moments against measurements.", "An element's sites are numbered as they come in the structure.", "The remaining notes are on the crystal's structure and ground state.", "r²SCAN puts grey tin, the reference for Sn, about 0.1 eV per atom too far below white tin, the metal (against the real difference in Mehl et al., arXiv:2010.07168). So a metal's formation energy can be about 0.1 eV too high for each Sn atom, as our fit to measured intermetallics also finds, with a wide scatter. That changes its energy above the hull only where elemental Sn is a competing phase.", "r²SCAN can give a metal moments that are too large, or that the real one lacks, and can choose the wrong order."], "values": {"anisotropy_constant_MJ_per_m3": -0.39, "anisotropy_energy_meV_per_magnetic_atom": -0.37, "easy_plane_at_right_angles_to": "c", "direction_is_clear_of_the_k_point_error": true, "orbital_moments_μB": {"spins along c": {"Mn": 0.015, "Pd": 0.003, "Sn2": -0.001}, "spins along a": {"Mn": 0.016, "Pd": 0.006, "Sn2": -0.002}}}, "structure": {"cell": {"a": 4.356, "c": 27.633}, "sites": [["Mn", "3a", 0, 0, 0], ["Pd", "6c", 0, 0, 0.0962], ["Sn", "6c", 0, 0, 0.2005], ["Sn", "6c", 0, 0, 0.3846]], "relaxed_in": "r²SCAN", "starting_structure": "a calculated one from the Alexandria database"}, "ground_state": {"method": "r²SCAN", "program": "dft", "energy_above_hull_meV_per_atom": 12, "magnetic_order": "antiferromagnetic"}, "notes_on_the_results": {"notes": ["In the calculated order, spins are parallel out to 8.71 Å, and opposed in all of the Mn–Mn pairs at 9.55 Å and in all at 10.49 Å. The real crystal's pattern can be another.", "Spin–orbit coupling is added to the collinear state by second variation. In r²SCAN the spin moments within atomic spheres are Mn ±3.98, Pd ±0.07, Sn2 ±0.07 μB.", "The spins lie in the plane at right angles to c. Along c they cost 0.366 meV per magnetic atom more, so K = −0.387 MJ/m³, to within about 0.010 from the k-points and how they are summed.", "In meV per magnetic atom, the energy along a less that along c is made of −0.289 from spin–orbit coupling in second variation with smearing, +0.002 from removing the smearing and −0.079 from the dipolar fields between the atoms (without a sample's shape). Half the change in each element's spin–orbit energy is Mn −0.085, Pd −0.012, Sn −0.200. That splits what two elements cause together equally between them, and would add up to the first part if second order were exact.", "Orbital moments are means over a site's atoms, projected on orthogonalised (Löwdin) atomic orbitals, in second variation, and positive where parallel to the atom's spin.", "The dipolar part is summed over the spin density of the run without spin–orbit coupling. It leaves out each atom's field on itself, taking an atom to be all the points that lie nearest to it. With touching spheres as the atoms, it would be −0.083 meV per magnetic atom, in place of −0.079.", "In its projected form, r²SCAN sees the spin density only along the direction that is being tested, so a tilt of the spins away from that direction has no exchange field.", "The finest k-mesh has 4,563 points. The directions' energies are summed on it by tetrahedra, which have no smearing but converge more slowly with the k-mesh. The density, the spin and orbital moments and the elements' shares have a Gaussian smearing of 0.1 eV. The PAW data and the cutoff, of 528 eV, are the defaults of the DFT code."]}, "run_times": {"this_property": ["r²SCAN single point (14 atoms, 169 k-points, spin-polarised): 38 s on 4 vCPUs (Intel Xeon).", "NumPy and SciPy, dipolar sum over the spin density: 6 s on 4 vCPUs (Intel Xeon).", "r²SCAN single point with force-theorem magnetic anisotropy, continued from the converged state, 3 runs (14 atoms, 169 k-points, spin-polarised): from 1.9 min to 16 min (4,563-point k-mesh for the non-self-consistent bands) on 4 vCPUs (Intel Xeon), summing to 23 min.", "Together these used 95 vCPU-minutes."]}}